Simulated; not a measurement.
{"formula": "YNbRh2Bi2", "space_group": "Pmn2_1", "property": "refractive index and optical absorption", "method": {"name": "r²SCAN by independent particles, moved to HSE06's gap, without excitons, local fields, phonons or spin–orbit coupling", "program": "dft", "known_error": "In our tests on 54 crystals with direct gaps over 1.2 eV, it missed the refractive index measured below the gap by 3% on average, while Abbe numbers were about a quarter too high, and absorption near the edge was often only half the measured."}, "notes": ["If p, d or f levels of Bi form a band edge, spin–orbit coupling mixes them, which can brighten a weak or forbidden transition, though not one that parity forbids, and can shrink the spread between polarisations.", "The onsets share the error of HSE06's gap. In our tests on 13 compounds of Ru, Rh or Os without moments, to which it gave under 2.3 eV, HSE06's gap was always wider than the measured one, by 0.35 eV on average."], "caution": "The crystal's structure or ground state is in some doubt; see the notes after the results.", "values": {"refractive_index_at_long_wavelengths": 4.25, "electronic_permittivity": 18.1, "refractive_index_at_589_nm": 5.87, "refractive_index_at_589_nm_by_polarisation": {"along a": 5.96, "along b": 5.78, "along c": 5.89}, "birefringence_at_long_wavelengths": 0.028, "birefringence_at_589_nm": 0.176, "abbe_number": null, "onset_of_direct_absorption_at_1_per_μm_eV": 1.5, "onset_above_band_gap_eV": 0.47, "onset_of_direct_absorption_at_10_per_μm_eV": 1.71, "direct_absorption_at_589_nm_per_μm": 38, "efficiency_of_an_ideal_solar_cell_0.5_μm_thick_by_direct_absorption_percent": 20.5}, "structure": {"cell": {"a": 4.57, "b": 9.1, "c": 6.447}, "sites": [["Y", "2a", 0, 0.1251, 0], ["Nb", "2a", 0, 0.6208, 0.0246], ["Rh", "2a", 0, 0.3917, 0.2824], ["Rh", "2a", 0, 0.8485, 0.237], ["Bi", "2a", 0, 0.1264, 0.4957], ["Bi", "2a", 0, 0.6258, 0.535]], "relaxed_in": "r²SCAN", "starting_structure": "a calculated one from the Open Quantum Materials Database"}, "ground_state": {"method": "r²SCAN", "program": "dft", "energy_above_hull_meV_per_atom": 0, "magnetic_order": "none"}, "notes_on_the_results": {"notes": ["Every transition is moved up by 0.25 eV, which makes the least direct gap 1.18 eV, as in HSE06. The band gap in HSE06 is 1.03 eV, and without phonons nothing is absorbed between the two.", "The transition across r²SCAN's least direct gap, at Γ, is forbidden or nearly so: its Kane energy 2|p|²/m is under 0.01 eV. The first transition at that point whose mean Kane energy is 1 eV or more lies 0.57 eV higher.", "Direct absorption that is under 1 per μm, but can still matter in a thick piece, begins at the least direct gap of 1.18 eV.", "Some polarisation reaches 1 per μm at 1.45 eV, and at 1.59 eV all of them do, a spread of 0.15 eV. By axis, it is first reached at 1.50 eV along a, 1.59 eV along b and 1.45 eV along c.", "Up to 8 eV, the mean ε₂, smoothed, has a peak of 28 at 2.4 eV.", "Light of 589 nm lies above the direct gap, so the index there is the real part of a complex one, which we haven't tested and which can change fast with the wavelength. The mean index doesn't rise from 656 nm to 486, where it is 5.55 and 4.61, so it has no Abbe number.", "Sunlight (AM1.5G) offers 46.7 mA/cm² above the band gap of 1.03 eV, of which a film 500 nm thick on a mirror, with no reflection at its front, absorbs 30.6 by direct transitions. With only the radiative loss of a perfect absorber with that gap, a film's efficiency would be 20.5%.", "Spin–orbit coupling, which is left out, narrows the band gap by 0.10 eV, but hardly changes the least direct one.", "The remaining notes are on the crystal's structure and ground state.", "Spin–orbit coupling narrows the gap in r²SCAN little, if at all. In our tests on such compounds of Pb, Bi or Po, that gap was typically 20 to 30% narrower than HSE06's, which may itself be too wide."]}, "run_times": {"this_property": ["HSE06 single point with band energies (12 atoms, 72 k-points, bands at 8 k-points): 64 s on 16 vCPUs (AMD EPYC).", "r²SCAN single point with independent-particle optics, 2 runs (12 atoms, 120 k-points): 61 s (1 k-point for the optics, 58 empty bands) and 12 min (91 empty bands) on 4 vCPUs (AMD EPYC).", "Together these used 71 vCPU-minutes."]}}